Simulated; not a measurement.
{"material": "amorphous Nb₀.₇Ga₀.₃O₂.₂ on GaN", "family": "amorphous insulators on GaN and silicon carbide", "design": {"channel": "GaN", "host": "Nb", "guest": "Ga", "share": 0.3, "nitrogen": 0}, "what": "one cell of amorphous Nb₀.₇Ga₀.₃O₂.₂", "formula": "Ga9Nb21O66", "method": "Quenched from the melt with the learned potential PET-MAD, which also gave the vibrations, and relaxed with its cell in r²SCAN (our DFT code). The gap with vibrations is from one snapshot, so its difference from the gap at rest is noisy. A gap is at Γ. It passes over one filled level for every 20 anions, and up to as many empty ones that are spread over fewer than ten atoms. Our DFT code is version 0.2.0, and VASP is version 6.6.1, in our patched build r10. PET-MAD gives forces in two ways, as the gradient of its energy and by a quicker direct prediction, which needn't agree with it. This cell was quenched with the gradient, and the glasses in the method's own check against measurements with the direct forces. The optical permittivity is from r²SCAN in VASP.", "check_against_measurements": {"summary": "Barriers for holes were compared with 18 photoemission values from three groups, mostly of simple oxides on GaN. A change of insulator within one group's values was 0.63 eV off, against 1.03 eV for predicting no change, but among the metal oxides alone it was hardly better than predicting no change. Barriers for electrons failed the same check (1.6 eV off, no better than no change), and oxynitrides, the interface's own dipole and the other properties are unchecked.", "properties": {"barrier for holes": {"bar": "missed, with an error in a change of 0.63 eV, where 0.5 was allowed and predicting no change gives 1.03", "least_change_taken_as_resolved": "0.65 eV"}}, "failed": {"barrier for electrons": "an error in a change of 1.63 eV, against a bar of 0.50 and 1.60 for predicting no change"}}, "known_limit": "Against 12 measured cases on GaN and SiC, ten of this method's conduction edges were within about 0.8 eV, as often high as low. MgO's was about 3 eV too low, and that of an oxide of Al and Ti 1.5 eV too high. So a change in the barrier for electrons between insulators was no better than predicting none.", "caveats": ["By our own rule, a cell is partly crystallised if its cations' strongest Bragg peak is over half a perfect crystal's. Glassy ones have 0.15 to 0.4 of it, and some lie between.", "The hybrid's gaps of these glasses can miss those of real films by about 2 eV either way. Silica's is 9.9 eV against a measured 8.9 (Afanas'ev and Stesmans, 2000), and MgO's barriers on GaN are 2.3 eV for holes and 0.1 for electrons, against a measured 1.2 and 2.8 (Supardan and colleagues, 2019)."], "quench_ps": 14.1, "partly_crystallised": false, "density_g_cm3": 3.941, "optical_permittivity_zz": 3.66, "gap_ev": {"r2scan": 3.7, "hse06": 4.765, "dielectric_dependent_pbe0": 5.755, "dielectric_dependent_pbe0_with_vibrations": 5.463}, "cations": {"Ga": {"anions_around": 4.111, "median_bond_angstrom": 1.838}, "Nb": {"anions_around": 5.286, "median_bond_angstrom": 1.92}}, "largest_force_left_ev_angstrom": 0.04, "structure_from_learned_potential": {"lattice_angstrom": [[11.604, 0.0, 0.0], [0.0, 11.604, 0.0], [0.0, 0.0, 11.604]], "sites_fractional": [["Ga", 0.2778, 0.7829, 0.3912], ["O", 0.2538, 0.8833, 0.6574], ["O", 0.6165, 0.2409, 0.4332], ["O", 0.0583, 0.1113, 0.061], ["Nb", 0.1751, 0.7733, 0.1383], ["Nb", 0.7556, 0.0132, 0.5238], ["Nb", 0.6241, 0.9624, 0.7778], ["Nb", 0.9967, 0.8453, 0.3916], ["O", 0.3428, 0.5313, 0.9492], ["O", 0.6747, 0.5456, 0.7665], ["O", 0.5632, 0.0458, 0.0732], ["Nb", 0.3998, 0.6804, 0.9527], ["O", 0.5302, 0.0783, 0.845], ["O", 0.4725, 0.0727, 0.3502], ["O", 0.6512, 0.8947, 0.9118], ["Nb", 0.7236, 0.525, 0.6174], ["Nb", 0.617, 0.2761, 0.6058], ["O", 0.4559, 0.33, 0.2708], ["Ga", 0.5086, 0.9215, 0.3848], ["O", 0.6545, 0.1008, 0.629], ["O", 0.1492, 0.5614, 0.5918], ["O", 0.7722, 0.9298, 0.7044], ["O", 0.3152, 0.6386, 0.3413], ["O", 0.057, 0.1839, 0.2961], ["O", 0.3806, 0.6446, 0.5897], ["Ga", 0.767, 0.2451, 0.3376], ["O", 0.5562, 0.6649, 0.9521], ["O", 0.5336, 0.2954, 0.7409], ["Nb", 0.1328, 0.1744, 0.4372], ["Ga", 0.2147, 0.482, 0.0305], ["Ga", 0.2978, 0.5098, 0.568], ["O", 0.0379, 0.5334, 0.8306], ["O", 0.9002, 0.9024, 0.52], ["O", 0.3115, 0.4147, 0.6937], ["Ga", 0.0356, 0.3643, 0.8762], ["Ga", 0.1869, 0.0405, 0.0029], ["O", 0.5006, 0.5305, 0.2003], ["Nb", 0.3628, 0.4957, 0.288], ["O", 0.0741, 0.2925, 0.5243], ["O", 0.3267, 0.0923, 0.0579], ["Nb", 0.9452, 0.5695, 0.0], ["O", 0.4335, 0.8475, 0.0072], ["O", 0.5243, 0.8624, 0.6952], ["O", 0.8865, 0.1298, 0.5919], ["O", 0.252, 0.455, 0.184], ["O", 0.8969, 0.9373, 0.1375], ["Nb", 0.5631, 0.8872, 0.0869], ["O", 0.2141, 0.0341, 0.8497], ["O", 0.0219, 0.9786, 0.3197], ["O", 0.3533, 0.7349, 0.8053], ["O", 0.2466, 0.8553, 0.254], ["O", 0.1526, 0.8854, 0.0328], ["Nb", 0.9156, 0.2815, 0.5966], ["O", 0.4427, 0.2318, 0.5619], ["Nb", 0.5872, 0.4008, 0.1426], ["Nb", 0.4503, 0.2216, 0.3922], ["O", 0.8336, 0.6464, 0.9133], ["O", 0.7027, 0.794, 0.1186], ["O", 0.519, 0.2794, 0.0505], ["O", 0.9743, 0.7331, 0.6873], ["O", 0.6028, 0.435, 0.5525], ["O", 0.9246, 0.4154, 0.9882], ["O", 0.8456, 0.1841, 0.1981], ["O", 0.1294, 0.7834, 0.4542], ["O", 0.5183, 0.8653, 0.2388], ["Nb", 0.4551, 0.148, 0.9834], ["O", 0.8525, 0.3177, 0.4477], ["Nb", 0.8497, 0.7863, 0.1795], ["Ga", 0.9192, 0.8788, 0.6799], ["Nb", 0.172, 0.0192, 0.6974], ["O", 0.1034, 0.6109, 0.0456], ["Nb", 0.3667, 0.2704, 0.7167], ["O", 0.3617, 0.2326, 0.8732], ["O", 0.8998, 0.4964, 0.6141], ["O", 0.344, 0.4326, 0.4399], ["Nb", 0.0194, 0.582, 0.6787], ["O", 0.3078, 0.6904, 0.0949], ["O", 0.1605, 0.3552, 0.9618], ["Nb", 0.9662, 0.0877, 0.1892], ["O", 0.3952, 0.8491, 0.4747], ["O", 0.125, 0.0412, 0.5259], ["O", 0.8798, 0.6276, 0.1367], ["O", 0.6702, 0.473, 0.0279], ["O", 0.7792, 0.0881, 0.3899], ["O", 0.639, 0.9184, 0.4726], ["Ga", 0.6862, 0.5837, 0.916], ["O", 0.9901, 0.2992, 0.7464], ["O", 0.0232, 0.9786, 0.736], ["Nb", 0.3851, 0.7884, 0.6528], ["O", 0.2477, 0.1669, 0.6681], ["O", 0.8411, 0.7891, 0.3369], ["O", 0.6963, 0.3532, 0.2412], ["O", 0.7616, 0.3234, 0.6646], ["O", 0.7206, 0.6583, 0.552], ["O", 0.2825, 0.2028, 0.3958], ["O", 0.0318, 0.7646, 0.2323]]}, "structure_after_r2scan": {"lattice_angstrom": [[11.825, 0.123, 0.194], [0.123, 11.301, -0.388], [0.194, -0.388, 11.478]], "sites_fractional": [["Ga", 0.2767, 0.7715, 0.3984], ["O", 0.2515, 0.8633, 0.6526], ["O", 0.6012, 0.2494, 0.4313], ["O", 0.0669, 0.1359, 0.0381], ["Nb", 0.179, 0.7835, 0.1445], ["Nb", 0.7572, 0.9959, 0.501], ["Nb", 0.624, 0.9463, 0.7674], ["Nb", 0.0274, 0.8816, 0.4052], ["O", 0.3544, 0.5306, 0.9461], ["O", 0.6531, 0.5548, 0.7924], ["O", 0.56, 0.0385, 0.0684], ["Nb", 0.4117, 0.6829, 0.9563], ["O", 0.5439, 0.0762, 0.8403], ["O", 0.4789, 0.0612, 0.3509], ["O", 0.6444, 0.8703, 0.895], ["Nb", 0.7138, 0.5255, 0.6414], ["Nb", 0.6085, 0.2701, 0.6076], ["O", 0.45, 0.3115, 0.2611], ["Ga", 0.5093, 0.905, 0.379], ["O", 0.6511, 0.0966, 0.604], ["O", 0.1325, 0.5485, 0.5921], ["O", 0.7726, 0.9361, 0.6983], ["O", 0.2978, 0.6206, 0.3368], ["O", 0.085, 0.2194, 0.2735], ["O", 0.3652, 0.6282, 0.5746], ["Ga", 0.7579, 0.2495, 0.3421], ["O", 0.565, 0.6826, 0.001], ["O", 0.5181, 0.2999, 0.7432], ["Nb", 0.1268, 0.1537, 0.4145], ["Ga", 0.2216, 0.4829, 0.0166], ["Ga", 0.2796, 0.4933, 0.5655], ["O", 0.0372, 0.5352, 0.8375], ["O", 0.9124, 0.8943, 0.5281], ["O", 0.2976, 0.4133, 0.698], ["Ga", 0.0359, 0.3605, 0.8749], ["Ga", 0.1975, 0.0512, 0.998], ["O", 0.4891, 0.524, 0.2074], ["Nb", 0.3511, 0.4728, 0.2806], ["O", 0.0618, 0.265, 0.5202], ["O", 0.3295, 0.1021, 0.0605], ["Nb", 0.9527, 0.5768, 0.0121], ["O", 0.4258, 0.8558, 0.9986], ["O", 0.5219, 0.8574, 0.6754], ["O", 0.8751, 0.1208, 0.5796], ["O", 0.254, 0.4375, 0.1646], ["O", 0.9265, 0.9594, 0.1242], ["Nb", 0.5639, 0.8745, 0.0766], ["O", 0.2225, 0.0154, 0.843], ["O", 0.0331, 0.0257, 0.319], ["O", 0.3771, 0.7222, 0.8012], ["O", 0.2443, 0.8597, 0.2733], ["O", 0.163, 0.9006, 0.0481], ["Nb", 0.9034, 0.2752, 0.5987], ["O", 0.4334, 0.2229, 0.5645], ["Nb", 0.5883, 0.3996, 0.1449], ["Nb", 0.4421, 0.2147, 0.3913], ["O", 0.8382, 0.6406, 0.9228], ["O", 0.7228, 0.8316, 0.1185], ["O", 0.5265, 0.2829, 0.0361], ["O", 0.9733, 0.7428, 0.7105], ["O", 0.5994, 0.4382, 0.5675], ["O", 0.9409, 0.4172, 0.0066], ["O", 0.8578, 0.2032, 0.205], ["O", 0.1278, 0.7731, 0.4584], ["O", 0.5153, 0.8472, 0.2262], ["Nb", 0.4599, 0.1438, 0.9815], ["O", 0.8412, 0.322, 0.4564], ["Nb", 0.8631, 0.8267, 0.1849], ["Ga", 0.9208, 0.891, 0.6883], ["Nb", 0.172, 0.0118, 0.694], ["O", 0.1117, 0.619, 0.0503], ["Nb", 0.3575, 0.2669, 0.7187], ["O", 0.3609, 0.2123, 0.8687], ["O", 0.8878, 0.496, 0.6358], ["O", 0.329, 0.4065, 0.4331], ["Nb", 0.0093, 0.5842, 0.6896], ["O", 0.3127, 0.699, 0.0941], ["O", 0.1727, 0.3567, 0.9309], ["Nb", 0.9866, 0.1186, 0.1786], ["O", 0.4003, 0.834, 0.4703], ["O", 0.1195, 0.0056, 0.506], ["O", 0.8904, 0.6546, 0.1477], ["O", 0.6779, 0.4777, 0.0433], ["O", 0.7619, 0.0893, 0.3806], ["O", 0.6409, 0.8981, 0.4567], ["Ga", 0.6913, 0.5937, 0.94], ["O", 0.9755, 0.2949, 0.7484], ["O", 0.0218, 0.999, 0.7375], ["Nb", 0.3861, 0.774, 0.6477], ["O", 0.2394, 0.1567, 0.6646], ["O", 0.8512, 0.8684, 0.3402], ["O", 0.6868, 0.3533, 0.2486], ["O", 0.7483, 0.3165, 0.6729], ["O", 0.714, 0.6621, 0.5827], ["O", 0.2795, 0.1706, 0.398], ["O", 0.0368, 0.7917, 0.244]]}, "run_times": ["r²SCAN and HSE06 on the channel's crystal in our DFT code (4 atoms): 11 s on 16 vCPUs (Intel Xeon).", "melt and quench of the insulator on the channel with PET-MAD, 10 runs (286 atoms): 802 to 1,728 s each on 16 vCPUs (AMD EPYC, Intel Xeon).", "r²SCAN relaxation of the stack in our DFT code, 10 runs (376 atoms): 570 to 1,506 s each on 16 vCPUs (Intel Xeon).", "melt, quench and vibrations of the glass with PET-MAD, on its energy's gradient, 6 runs (96 atoms): 2,752 to 3,851 s each on 4 vCPUs (AMD EPYC).", "r²SCAN relaxation of the glass in our DFT code, 6 runs (96 atoms): 265 to 511 s each on 16 vCPUs (AMD EPYC, Intel Xeon).", "levels of the glass in our DFT code, once with HSE06 and twice with dielectric-dependent PBE0, 6 runs (96 atoms): 219 to 390 s each on 16 vCPUs (AMD EPYC, Intel Xeon)."]}